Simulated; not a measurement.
{"material": "Cu2ScAl", "structure_type": "Heusler", "space_group": "Fm-3m (225)", "method": "Plane-wave PAW DFT, on a perfect, fully ordered crystal. r²SCAN, PBEsol and RPBE each relaxed it at 0 K within its space group, and searched its primitive cell for a lower electronic or magnetic state. Each keeps its own lattice. The main method is r²SCAN, whose lattice and moments any further method takes, with no such search. Spin–orbit coupling is left out unless it's named. The linearised Boltzmann equation was solved with harmonic phonons and their couplings from density-functional perturbation theory. It leaves out thermal expansion, anharmonicity, defects, and scattering by other electrons or by spins. A mean resistivity is that of the mean conductivity. A mean free path is the Fermi surface's ρλ over the resistivity, unless it's weighted by the current.", "lab_check": "This method missed its lab check. At room temperature the main method differed from the measured phonon-limited resistivities of 10 compounds by a factor of 1.6 on average (7 too low). Studies of one compound can differ by 70%. It differed from 16 less certain values, most of which include defects' resistance, by a factor of 1.9 on average (15 too low).", "conventional_cell_by_method": {"r²SCAN": {"a_A": 6.1594}, "PBEsol": {"a_A": 6.1273}, "RPBE": {"a_A": 6.2758}}, "primitive_cell_in_r²SCAN": {"vectors_A": [[0.0, 3.0797, 3.0797], [3.0797, 0.0, 3.0797], [3.0797, 3.0797, 0.0]], "fractional_sites": [["Sc", 0.5, 0.5, 0.5], ["Al", 0.0, 0.0, 0.0], ["Cu", 0.75, 0.75, 0.75], ["Cu", 0.25, 0.25, 0.25]]}, "by_method": {"r²SCAN": {"resistivity_uohm_cm": {"295 K": 13.3, "373 K": 17.1, "673 K": 31.6}, "at_295_K": {"mean_free_path_nm": 9.34, "current_weighted_mean_free_path_nm": 10.4}, "on_the_0_K_Fermi_surface": {"electron_phonon_coupling": 0.304, "transport_coupling": 0.317, "log_mean_phonon_meV": 15.2, "squared_plasma_energy_eV2": 26.6}}, "PBEsol": {"resistivity_uohm_cm": {"295 K": 13.7, "373 K": 17.7, "673 K": 32.5}, "at_295_K": {"mean_free_path_nm": 8.83, "current_weighted_mean_free_path_nm": 9.77}, "on_the_0_K_Fermi_surface": {"electron_phonon_coupling": 0.306, "transport_coupling": 0.318, "log_mean_phonon_meV": 14.8, "squared_plasma_energy_eV2": 25.9}}, "RPBE": {"resistivity_uohm_cm": {"295 K": 14.9, "373 K": 19.1, "673 K": 35.0}, "at_295_K": {"mean_free_path_nm": 8.42, "current_weighted_mean_free_path_nm": 9.27}, "on_the_0_K_Fermi_surface": {"electron_phonon_coupling": 0.312, "transport_coupling": 0.323, "log_mean_phonon_meV": 14.3, "squared_plasma_energy_eV2": 24.5}}}, "mean_resistivity_at_295_K": {"range_across_methods_as_percent_of_their_mean": 11.0, "over_copper's_in_the_same_functional": {"r²SCAN": 8.0, "PBEsol": 8.45, "RPBE": 7.96}}, "convergence_in_r²SCAN_at_295_K": {"meshes": {"electrons": [16, 16, 16], "phonons": [4, 4, 4], "scattering": [16, 16, 16]}, "compared_with": "only a scattering mesh of half the divisions", "largest_change_of_the_resistivity_along_an_axis_percent": 0.2}, "run_times": ["r²SCAN relaxation of the crystal, with a search for lower electronic states, in the DFT code (4 atoms): 38 s on 32 vCPUs (AMD EPYC).", "PBEsol relaxation of the crystal, with a search for lower electronic states, in the DFT code (4 atoms): 17 s on 32 vCPUs (Intel Xeon).", "RPBE relaxation of the crystal, with a search for lower electronic states, in the DFT code (4 atoms): 31 s on 32 vCPUs (Intel Xeon).", "r²SCAN phonons and phonon-limited resistivity, in the DFT code, 2 runs (4 atoms): 186 to 227 s each on 32 vCPUs (AMD EPYC).", "PBEsol phonons and phonon-limited resistivity, in the DFT code, 2 runs (4 atoms): 167 to 174 s each on 32 vCPUs (AMD EPYC).", "RPBE phonons and phonon-limited resistivity, in the DFT code, 2 runs (4 atoms): 184 to 266 s each on 32 vCPUs (AMD EPYC, Intel Xeon)."]}